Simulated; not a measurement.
{"material": "amorphous Ge₁₃Te₈₇", "nominal_atomic_percent": {"Ge": 13.0, "Te": 87.0}, "how_its_cells_were_made": "A learned potential (a NEP) cooled 6 melts of about 100 atoms (starting temperature 1200 K) at 0.7 K/ps, under 0.3 GPa, and another, PET-MAD, annealed them. VASP, in r²SCAN+rVV10 without spin, then relaxed each glass's atoms and volume at 0 K. The melts were cooled under a load, which was chosen to bring six trial glasses near their measured densities. So fast a quench leaves more disorder than a real glass has, and the composition may really crystallise or unmix.", "cell": "Number 6 of 6. One cell's values scatter about the glass's.", "atoms_in_the_cell": {"Ge": 13, "Te": 87}, "structure": {"method": "A learned potential's quench, last relaxed in r²SCAN+rVV10 by our DFT code.", "cubic_cell_side_angstrom": 15.299, "positions_angstrom": {"Ge": [[2.26, 14.17, 5.45], [12.05, 9.74, 13.48], [2.58, 2.26, 1.06], [0.22, 2.19, 12.74], [9.57, 8.8, 4.4], [14.97, 0.09, 1.92], [7.69, 1.55, 13.58], [13.71, 0.3, 5.44], [7.12, 5.15, 9.44], [5.31, 11.84, 3.4], [7.88, 13.58, 0.22], [2.69, 4.87, 7.47], [12.9, 1.96, 10.25]], "Te": [[4.49, 11.56, 14.71], [14.2, 13.32, 13.99], [11.53, 7.05, 4.66], [14.82, 6.83, 13.74], [12.33, 1.91, 3.82], [9.89, 3.79, 2.26], [2.68, 2.77, 9.05], [7.36, 7.38, 4.29], [5.23, 7.48, 13.3], [3.08, 8.33, 1.71], [8.66, 6.49, 0.11], [2.93, 11.1, 1.62], [3.68, 15.3, 1.82], [6.45, 3.86, 13.77], [8.55, 1.69, 11.08], [6.75, 3.58, 1.98], [8.53, 15.05, 2.29], [5.68, 7.9, 0.88], [4.73, 1.53, 7.62], [13.77, 6.22, 8.19], [13.42, 14.68, 9.84], [9.72, 1.33, 15.24], [13.83, 4.31, 5.95], [10.08, 13.65, 14.06], [3.9, 0.76, 4.69], [14.17, 7.88, 10.84], [12.05, 5.79, 13.99], [8.59, 1.66, 5.62], [12.17, 13.56, 6.13], [14.42, 9.77, 1.39], [2.96, 4.33, 4.94], [13.31, 9.88, 4.26], [11.49, 1.86, 12.48], [10.85, 8.13, 0.64], [8.09, 7.45, 12.78], [10.94, 14.34, 8.42], [13.01, 10.13, 7.15], [0.38, 2.52, 2.44], [5.88, 9.67, 4.97], [0.81, 11.49, 10.89], [1.07, 14.34, 7.75], [15.26, 13.85, 4.05], [3.99, 6.91, 4.78], [0.02, 5.81, 4.17], [6.12, 14.84, 14.01], [6.48, 3.29, 4.84], [1.2, 14.13, 0.25], [1.09, 6.98, 7.67], [3.45, 11.88, 5.58], [0.85, 10.86, 13.6], [0.1, 1.55, 7.03], [9.78, 10.25, 6.59], [12.73, 11.79, 0.56], [10.91, 5.08, 9.71], [13.33, 6.22, 2.25], [2.45, 2.98, 13.81], [9.92, 10.34, 2.31], [6.45, 11.56, 8.23], [0.77, 10.26, 4.6], [10.09, 11.84, 10.45], [7.7, 7.81, 9.53], [13.59, 2.22, 14.41], [14.9, 3.66, 10.66], [9.6, 10.94, 13.11], [11.4, 2.76, 8.25], [8.56, 4.56, 11.83], [0.46, 10.42, 7.35], [6.95, 11.13, 0.69], [4.54, 9.9, 9.42], [3.39, 0.3, 11.63], [7.57, 13.08, 10.24], [12.34, 15.08, 2.01], [1.78, 7.66, 10.67], [13.19, 10.58, 10.85], [7.48, 14.57, 6.39], [4.4, 14.19, 9.46], [4.77, 5.76, 10.66], [2.2, 8.21, 13.46], [4.01, 4.35, 1.62], [10.07, 7.78, 8.05], [7.93, 12.88, 4.21], [11.19, 7.49, 11.99], [9.54, 4.99, 4.73], [0.59, 15.06, 11.74], [4.66, 6.54, 7.81], [3.75, 11.94, 11.14], [0.37, 5.62, 0.79]]}}, "density": {"method": "The volume that VASP's r²SCAN+rVV10 gave after the learned potential's quench.", "known_error": "It was about 4% under the measured density in 32 chalcogenide glasses and films.", "g_per_cm3": 5.59}, "thermal_conductivity": {"method": "Calculated by the harmonic theory of Allen and Feldman, in r²SCAN+rVV10 without spin, by our plane-wave PAW DFT code. That relaxed the cell's atoms again at its volume, to 0.003 eV/Å, and found its force constants by perturbation theory, at 300 eV and Γ. They were interpolated to 4×4×4 wavevectors. The long-ranged forces of the Born charges are left out in this cell, where the filled and empty levels at that k-point, which may be a defect's, lie within 0.5 eV, and the levels there are smeared by 0.05 eV. A mode's diffusivity sums its couplings to the others by the heat flux, and we gave that sum's delta function a Gaussian's standard deviation of 0.26 meV, which is four spacings of the lower half of the modes. The modes have Bose–Einstein statistics, and the structure is frozen at every temperature. Anharmonicity, the long free paths of sound waves, any electrons' heat and a film's interfaces are left out.", "known_error": "It usually reads low, and it failed its check on changes. For about 35 chalcogenide glasses and films at room temperature, it gave a median of about 0.75 of the measured value, and 0.6 to 1.15 for eight in ten. Most bulk selenides read about 0.7, as did Ge₂Sb₂Te₅, the best-measured film, while one laboratory's films and two Te-rich glasses mostly read high. It followed the changes among bulk Ge–Ga–Se glasses, but among like tellurides it did worse than assuming none. Other temperatures are unchecked, and many such glasses soften or crystallise below 600 K.", "at_300_k_w_per_m_k": 0.147, "along_x_y_and_z_at_300_k_w_per_m_k": [0.158, 0.13, 0.153], "by_temperature_w_per_m_k": {"100 K": 0.14, "150 K": 0.144, "200 K": 0.146, "250 K": 0.146, "300 K": 0.147, "400 K": 0.147, "500 K": 0.147, "600 K": 0.148}}, "run_times": ["r²SCAN+rVV10 relaxation, perturbation theory and Allen–Feldman sums in our DFT code (100 atoms): 3,957 s on 16 vCPUs (AMD EPYC)."]}